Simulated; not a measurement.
{"formula": "SbO(AsO4)", "space_group": "P2_12_12_1", "property": "point defect", "of": {"defect": "O vacancy", "site": ["O", "4a", 0.1869, 0.0201, 0.8061]}, "method": {"name": "HSE06 supercell at one k-point, with the atoms held where r²SCAN left them after a search in PBEsol, and corrected for its size", "program": "VASP 6.6.1, with our DFT code for the band gap and the permittivities, and pydefect 0.10.1 for the correction", "known_error": "Seven anion vacancies' levels were 0.5 eV from measured ones on average."}, "notes": ["Only the nearest neighbours are listed, so longer bonds may be left out.", "The remaining notes are on the crystal's structure and ground state.", "The gap in r²SCAN is typically 20 to 30% too narrow, by our tests."], "caution": "Some of these results are doubtful; see the notes after them.", "values": {"host_band_gap_eV": 3.97, "stable_charges": [2, 0, -1], "transition_levels": [{"charges": "+2/0", "above_valence_band_eV": 2.21, "below_conduction_band_eV": 1.76}, {"charges": "0/-1", "above_valence_band_eV": 3.65, "below_conduction_band_eV": 0.32}]}, "structure": {"cell": {"a": 4.923, "b": 8.789, "c": 9.215}, "sites": [["Sb", "4a", 0.1171, 0.152, 0.3972], ["As", "4a", 0.1069, 0.5291, 0.7879], ["O", "4a", 0.0503, 0.5011, 0.9675], ["O", "4a", 0.0797, 0.8243, 0.0283], ["O", "4a", 0.1778, 0.6123, 0.2454], ["O", "4a", 0.1869, 0.0201, 0.8061], ["O", "4a", 0.2226, 0.706, 0.7494]], "relaxed_in": "r²SCAN", "starting_structure": "a calculated one from the Materials Project"}, "ground_state": {"method": "r²SCAN", "program": "our DFT code", "energy_above_hull_meV_per_atom": 0, "magnetic_order": "none"}, "notes_on_the_results": {"notes": ["Charges from +2 to −2 were calculated, in a supercell of 56 atoms whose images lie 9.8 Å apart. There, at one mean-value k-point, away from Γ, VASP relaxed 16 defect structures with PBEsol, and then, with r²SCAN, the best at each charge that the defect held. A relaxation stops, often at its first step in the second functional, once it is predicted to gain under 4 meV more in the first or 8 meV in the second, and that gain is counted. One that runs out of steps may have up to 50 meV left. The size correction (after Kumagai and Oba) uses a static permittivity of 6.5 to 8.4 by axis. Of three sites it is on the one that is lowest at a charge of +2, by 0.41 and 0.66 eV in PBEsol. Its other charges were started only there, and on another site its levels may differ. Of the five sites that O has, only three were calculated.", "VASP then ran HSE06 on five of the defect's structures and on the perfect cell, with the atoms held. Those are the states that were stable in r²SCAN or might become so, and the hybrid hasn't tested any other charge. The valence-band top is the perfect cell's highest level, moved by r²SCAN's step from its k-point to the true top, and the gap of 4.0 eV is HSE06's by our DFT code. These values leave out spin–orbit coupling, which hardly changes the ground state's gap.", "As the Fermi level rises through the gap, the defect's charge goes from +2 to 0, then −1. (+2/0) lies 2.21 eV above the valence-band top and 1.76 eV below the conduction-band bottom. It takes more than one electron at once (negative U), and there the charge +1 lies 0.72 eV higher. (0/−1) lies 3.65 eV above the valence-band top and 0.32 eV below the conduction-band bottom.", "Counting from the valence-band top, the study from r²SCAN's energies, in the same gap, has (+2/0) at 2.13 eV; (0/−1) at 3.58 eV.", "At a charge of +2, one As atom nearby moves 1.2 Å away from the site, and then has 4 O at 1.66 to 1.83 Å. At a charge of 0, its nearest As (at first 1.69 Å away) moves about 0.2 Å inwards, and its nearest Sb (at first 1.98 Å away) moves about 0.1 Å outwards. At a charge of −1, with one unpaired electron and 33% of the atoms' spin on one Sb, its nearest As (at first 1.69 Å away) moves about 0.2 Å inwards, and its nearest Sb (at first 1.98 Å away) moves about 0.05 Å inwards.", "HSE06 often makes so wide a gap too narrow, by a few tenths of an eV or, in the widest, by over 2 eV, so levels may lie further from one edge or both than is given, and one just inside the true gap may be missed.", "The remaining notes are on the crystal's structure and ground state.", "Only estimates put some other structures of this formula higher, so one may still be lower. They rest partly on a stored DFT result in our DFT code's r²SCAN+rVV10, shifted by a fit to the scale of our DFT code's r²SCAN, and partly on a structure that a learned potential relaxed, and DFT didn't."]}, "run_times": {"this_property": ["Our DFT code, r²SCAN single point (28 atoms, 24 k-points): 16 s on 4 vCPUs (AMD EPYC).", "Our DFT code, HSE06 single point with band energies (28 atoms, 45 k-points, bands at 1 k-point): 3.5 min on 16 vCPUs (AMD EPYC).", "Our DFT code, r²SCAN single point with band energies (28 atoms, 54 k-points, bands at 4 k-points): 37 s on 4 vCPUs (AMD EPYC).", "Our DFT code, r²SCAN DFPT Γ-point phonons, permittivity and Born charges with their ground state (28 atoms, 54 k-points, further k-points of its own for the field's response): 2.5 min on 16 vCPUs (AMD EPYC).", "pydefect, finite-size charge corrections, 20 runs: 2 to 3 s each on 4 vCPUs, summing to 45 s.", "Its runs, timed or not, include those on the perfect crystal, and the semilocal search for the defect's structures."]}}